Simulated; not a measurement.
{"formula": "CsKNi(CN)4", "space_group": "C2/c", "property": "refractive index and optical absorption", "method": {"name": "r²SCAN by independent particles, moved to HSE06's gap, without excitons, local fields, phonons or spin–orbit coupling", "program": "dft", "known_error": "In our tests on 54 crystals with direct gaps over 1.2 eV, it missed the refractive index measured below the gap by 3% on average, while Abbe numbers were about a quarter too high, and absorption near the edge was often only half the measured."}, "notes": ["The onsets share the error of HSE06's gap. In our tests on eight compounds of Cr, Fe, Co or Ni without moments, HSE06's gap was always wider than the measured one, by 0.5 to 2.3 eV, about as much as it lay above plain r²SCAN's.", "Coordinates of k are in the reciprocal axes of the conventional cell.", "The remaining notes are on the crystal's structure and ground state.", "The gap in r²SCAN is typically 20 to 30% too narrow, by our tests."], "structure": {"cell": {"a": 10.089, "b": 13.838, "c": 7.355, "beta": 123.52}, "sites": [["Cs", "4e", 0, 0.126, 0.25], ["K", "4e", 0, 0.4879, 0.25], ["Ni", "4c", 0.25, 0.25, 0], ["C", "8f", 0.1609, 0.305, 0.7302], ["C", "8f", 0.2299, 0.1318, 0.8731], ["N", "8f", 0.1067, 0.3393, 0.5584], ["N", "8f", 0.2213, 0.0583, 0.7898]], "relaxed_in": "r²SCAN", "starting_structure": "a calculated one from the Open Quantum Materials Database"}, "values": {"refractive_index_at_long_wavelengths": 1.64, "electronic_permittivity": 2.69, "refractive_index_at_589_nm": 1.67, "refractive_index_at_589_nm_by_polarisation": {"at 11° from a": 1.5, "along b": 1.73, "at 23° from c": 1.75}, "birefringence_at_long_wavelengths": 0.238, "birefringence_at_589_nm": 0.253, "abbe_number": 38, "onset_of_direct_absorption_at_1_per_μm_eV": 5.2, "onset_above_band_gap_eV": 0.02, "onset_of_direct_absorption_at_10_per_μm_eV": 5.2, "direct_absorption_at_589_nm_per_μm": 0, "efficiency_of_an_ideal_solar_cell_0.5_μm_thick_by_direct_absorption_percent": 0.0}, "ground_state": {"method": "r²SCAN", "program": "dft", "energy_above_hull_meV_per_atom": 63, "magnetic_order": "none"}, "notes_on_the_results": {"notes": ["Every transition is moved up by 1.75 eV, which makes the least direct gap 5.20 eV, as in HSE06. The band gap in HSE06 is 5.18 eV, and without phonons nothing is absorbed between the two.", "The transition across r²SCAN's least direct gap, at a point near k = (0, 0, 0.22), is weak: its Kane energy 2|p|²/m is 0.22 eV, as a mean over polarisations. The first transition at that point whose mean Kane energy is 1 eV or more lies 2.49 eV higher. But absorption is strong just above that gap, so the transition across the least direct gap doesn't describe the edge.", "Some polarisation reaches 1 per μm at 5.20 eV, and at 5.72 eV all of them do, a spread of 0.52 eV. The first polarisation lies at 6° from a and the last along b, 90° apart.", "Up to 12 eV, the mean ε₂, smoothed, has 6 peaks, of which the lowest in energy and the most prominent are 0.68 at 5.3 eV, 3.3 at 5.9 eV, 3.2 at 7.8 eV and 5.6 at 9.0 eV.", "The remaining notes are on the crystal's structure and ground state.", "The crystal's relaxation began in space group P-1 with 22 atoms in the primitive cell, and ended within 0.03 Å of the higher symmetry of space group C2/c."]}, "run_times": {"this_property": ["HSE06 single point with band energies (22 atoms, 18 k-points, bands at 8 k-points): 44 s on 16 vCPUs (AMD EPYC).", "r²SCAN single point with independent-particle optics, 2 runs (22 atoms, 48 k-points): 16 s (1 k-point for the optics, 50 empty bands) and 4.6 min (93 empty bands) on 16 vCPUs (AMD EPYC).", "Together these used 90 vCPU-minutes."]}}